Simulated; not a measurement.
{"formula": "La3Pd2Si2N3", "space_group": "I4/mmm", "property": "electric field gradients and quadrupole couplings", "method": {"name": "r²SCAN", "program": "dft", "known_error": "In our tests on 74 crystals, 83 quadrupole couplings of various elements lay typically 10% from the measured ones, and within 25% four times in five, though small ones can be far off."}, "notes": ["The gradients are for atoms at rest. Vzz is the tensor's principal value of largest size. A coupling is the size of eQVzz/h, for the isotope's tabulated quadrupole moment Q (Stone, IAEA, INDC(NDS)-0833, 2021). A site's number counts its element's sites in the structure's order."], "caution": "Some of these results are doubtful; see the notes after them.", "structure": {"cell": {"a": 3.912, "c": 22.439}, "sites": [["La", "2a", 0, 0, 0], ["La", "4e", 0, 0, 0.3862], ["Pd", "4d", 0, 0.5, 0.25], ["Si", "4e", 0, 0, 0.1871], ["N", "2b", 0, 0, 0.5], ["N", "4e", 0, 0, 0.1097]], "relaxed_in": "r²SCAN", "starting_structure": "a calculated one from the Open Quantum Materials Database"}, "values": {"sites": {"La1": {"Vzz_1e21_V_per_m2": -13.3, "asymmetry": 0.0, "isotope": "139La", "quadrupole_coupling_size_MHz": 66.4, "highest_NQR_line_MHz": 14.2}, "La2": {"Vzz_1e21_V_per_m2": -6.32, "asymmetry": 0.0, "isotope": "139La", "quadrupole_coupling_size_MHz": 31.5, "highest_NQR_line_MHz": 6.75}, "Pd": {"Vzz_1e21_V_per_m2": null}, "Si": {"Vzz_1e21_V_per_m2": -3.47, "asymmetry": 0.0}, "N1": {"Vzz_1e21_V_per_m2": -1.42, "asymmetry": 0.0, "Vzz_axis": "along c (towards a neighbouring La)", "isotope": "14N", "quadrupole_coupling_size_MHz": 0.704, "highest_NQR_line_MHz": 0.528}, "N2": {"Vzz_1e21_V_per_m2": -1.58, "asymmetry": 0.0, "Vzz_axis": "along c (towards a neighbouring Si)", "isotope": "14N", "quadrupole_coupling_size_MHz": 0.783, "highest_NQR_line_MHz": 0.587}}}, "ground_state": {"method": "r²SCAN", "program": "dft", "energy_above_hull_meV_per_atom": 4, "magnetic_order": "none"}, "notes_on_the_results": {"notes": ["In 10²¹ V/m², Vzz comes out as −3.03 (asymmetry 0.00) at Pd. That isn't given as a value, since it's what is left of large parts that cancel, on which our codes have disagreed.", "By Löwdin's projections, N1's p orbital along the axis of Vzz holds 1.39 electrons, and the two across it 1.37 each on average; N2's p orbital along the axis of Vzz holds 1.42 electrons, and the two across it 1.42 each on average. These counts move charge from anions to cations, so they compare only between sites with like neighbours, and to about 0.03 electron. In our tests an imbalance of under 0.2 electron followed the gradient poorly.", "At La1, La2 and Si, a coarser mesh of k-points may change the gradient by up to a quarter, or by 0.04 × 10²¹ V/m² where it is small."]}, "run_times": {"this_property": ["r²SCAN single point with electric field gradients (10 atoms, 2,304 k-points): 14 s on 16 vCPUs (AMD EPYC).", "r²SCAN single point with electric field gradients (10 atoms, 1,024 k-points): 28 s on 4 vCPUs (AMD EPYC).", "r²SCAN single point (10 atoms, 675 k-points): 24 s on 4 vCPUs (AMD EPYC).", "Together these used 7.2 vCPU-minutes."]}}